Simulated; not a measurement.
{"formula": "YAu2Ga2", "space_group": "P4/nmm", "property": "electric field gradients and quadrupole couplings", "method": {"name": "r²SCAN", "program": "dft", "known_error": "These runs use's own PAW data, which differ from the ground state's."}, "notes": ["The gradients are for atoms at rest. Vzz is the tensor's principal value of largest size. A coupling is the size of eQVzz/h, for the isotope's tabulated quadrupole moment Q (Stone, IAEA, INDC(NDS)-0833, 2021). A site's number counts its element's sites in the structure's order.", "Spin–orbit coupling is left out, which can move the gradients at and beside Au. In our tests it moved some heavy elements' by next to nothing, and Bi's in Bi₂Se₃ by over half."], "caution": "Some of these results are doubtful; see the notes after them.", "values": {"sites": {"Y": {"Vzz_1e21_V_per_m2": 3.15, "asymmetry": 0.0}, "Au1": {"Vzz_1e21_V_per_m2": -6.49, "asymmetry": 0.0, "Vzz_axis": "along c", "isotope": "197Au", "quadrupole_coupling_size_MHz": 85.9, "highest_NQR_line_MHz": 42.9}, "Au2": {"Vzz_1e21_V_per_m2": 1.16, "asymmetry": 0.0, "Vzz_axis": "along c (towards a neighbouring Ga)", "isotope": "197Au", "quadrupole_coupling_size_MHz": 15.4, "highest_NQR_line_MHz": 7.7}, "Ga1": {"Vzz_1e21_V_per_m2": -2.82, "asymmetry": 0.0, "isotope": "69Ga", "quadrupole_coupling_size_MHz": 11.7, "highest_NQR_line_MHz": 5.83}, "Ga2": {"Vzz_1e21_V_per_m2": -0.55, "asymmetry": 0.0, "isotope": "69Ga", "quadrupole_coupling_size_MHz": 2.29, "highest_NQR_line_MHz": 1.14}}}, "structure": {"origin_choice": 2, "cell": {"a": 4.285, "c": 10.658}, "sites": [["Y", "2c", 0.25, 0.25, 0.2468], ["Au", "2a", 0.75, 0.25, 0], ["Au", "2c", 0.25, 0.25, 0.6349], ["Ga", "2b", 0.75, 0.25, 0.5], ["Ga", "2c", 0.25, 0.25, 0.8654]], "relaxed_in": "r²SCAN", "starting_structure": "a calculated one from the Open Quantum Materials Database"}, "ground_state": {"method": "r²SCAN", "program": "dft", "energy_above_hull_meV_per_atom": 0, "magnetic_order": "none"}, "notes_on_the_results": {"notes": ["At Au2, a coarser mesh of k-points changes the gradient by 9%.", "By Löwdin's projections in the DFT code, Au1's d orbitals hold 9.59 electrons, and dxy + dx²−y² − (dxz + dyz)/2 − dz² is +0.03, with z along the axis of Vzz; Au2's d orbitals hold 9.52 electrons, and dxy + dx²−y² − (dxz + dyz)/2 − dz² is 0.00, with z along the axis of Vzz. These counts move charge from anions to cations, so they compare only between sites with like neighbours, and to about 0.03 electron. A positive imbalance makes Vzz more positive, but uneven p orbitals, which aren't counted, often outweigh it.", "The gradient at Au1 and Au2 is less sure than the known error says. Those of linear gold(I) were 11 to 38% too small, and those of square-planar gold(III) up to 1.9 mm/s off, most of all where the measured one is near zero.", "At Y, Ga1 and Ga2, a coarser mesh of k-points may change the gradient by up to a quarter, or by 0.04 × 10²¹ V/m² where it is small."]}, "run_times": {"this_property": ["r²SCAN single point with electric field gradients (10 atoms, 1,960 k-points): 2.0 min on 4 vCPUs (Intel Xeon).", "r²SCAN single point with electric field gradients on a coarser k-mesh as a check (10 atoms, 968 k-points): 30 s on 4 vCPUs (Intel Xeon).", "r²SCAN single point (10 atoms, 432 k-points): 25 s on 4 vCPUs (AMD EPYC).", "Together these used 12 vCPU-minutes."]}}